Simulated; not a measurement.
{"material": "amorphous Si₁O₀.₈N₀.₈ on GaN", "family": "amorphous insulators on GaN and silicon carbide", "design": {"channel": "GaN", "host": "Si", "guest": "Si", "share": 0.3, "nitrogen": 0.5}, "what": "one periodic stack of amorphous Si₁O₀.₈N₀.₈ and GaN(0001), with two interfaces", "formula": "Ga120H18N164O45Si51", "method": "Quenched from the melt with the learned potential PET-MAD, and partly relaxed in r²SCAN with the channel's inner planes held. The barriers use this stack's line-up, HSE06 edges for the channel, and dielectric-dependent PBE0 edges for the vibrating glass. The channel is two mirrored halves, whose backs are capped with hydrogen and face each other across a gap.", "check_against_measurements": {"summary": "Barriers for holes were compared with 18 photoemission values from three groups, mostly of simple oxides on GaN. A change of insulator within one group's values was 0.63 eV off, against 1.03 eV for predicting no change, but among the metal oxides alone it was hardly better than predicting no change. Barriers for electrons failed the same check (1.6 eV off, no better than no change), and oxynitrides, the interface's own dipole and the other properties are unchecked.", "properties": {"barrier for holes": {"bar": "missed, with an error in a change of 0.63 eV, where 0.5 was allowed and predicting no change gives 1.03", "least_change_taken_as_resolved": "0.65 eV"}}, "failed": {"barrier for electrons": "an error in a change of 1.63 eV, against a bar of 0.50 and 1.60 for predicting no change"}}, "known_limit": "Against 12 measured cases on GaN and SiC, ten of this method's conduction edges were within about 0.8 eV, as often high as low. MgO's was about 3 eV too low, and that of an oxide of Al and Ti 1.5 eV too high. So a change in the barrier for electrons between insulators was no better than predicting none.", "caveats": ["By our own rule, a cell is partly crystallised if its cations' strongest Bragg peak is over half a perfect crystal's. Glassy ones have 0.15 to 0.4 of it, and some lie between.", "The hybrid's gaps of these glasses can miss those of real films by about 2 eV either way. Silica's is 9.9 eV against a measured 8.9 (Afanas'ev and Stesmans, 2000), and MgO's barriers on GaN are 2.3 eV for holes and 0.1 for electrons, against a measured 1.2 and 2.8 (Supardan and colleagues, 2019)."], "against_photoemission": "This very pair wasn't compared. In the check's SiO₂ on GaN, the barrier for holes is within 0.1 eV of the median of 2 series of measurements (whose values span 1.2 eV). In the check's Si₃N₄ on GaN, the barrier for holes is 0.53 eV above one group's measured value. Nitrogen moves the valence edge, and this design may miss by another amount.", "quench_ps": 13.8, "partly_crystallised": false, "strongest_bragg_peak_of_the_cations": 0.207, "barriers_ev": {"electrons": 2.401, "holes": 0.873}, "r2scan_gap_at_one_k_point_ev": 0.029, "largest_force_left_ev_angstrom": 0.228, "structure_from_learned_potential": {"lattice_angstrom": [[9.567, 5.524, 0.0], [-9.567, 5.524, 0.0], [0.0, 0.0, 47.141]], "sites_fractional": [["Ga", 0.9959, 0.5037, 0.5932], ["Ga", 0.1562, 0.8417, 0.5959], ["Ga", 0.0125, 0.9902, 0.5946], ["Ga", 0.1662, 0.3402, 0.5948], ["Ga", 0.3361, 0.6746, 0.5943], ["Ga", 0.3292, 0.1675, 0.5943], ["Ga", 0.4957, 0.503, 0.5926], ["Ga", 0.6773, 0.8441, 0.598], ["Ga", 0.49, 0.0034, 0.5981], ["Ga", 0.6625, 0.3331, 0.5945], ["Ga", 0.8294, 0.6611, 0.595], ["Ga", 0.8379, 0.1756, 0.5977], ["N", 0.1665, 0.6758, 0.5829], ["N", 0.3296, 0.0031, 0.5811], ["N", 0.1667, 0.171, 0.5821], ["N", 0.3307, 0.5061, 0.5806], ["N", 0.5094, 0.8453, 0.5834], ["N", 0.4951, 0.3319, 0.5807], ["N", 0.6659, 0.6731, 0.5832], ["N", 0.8446, 0.0072, 0.5843], ["N", 0.6645, 0.164, 0.5842], ["N", 0.8265, 0.4963, 0.5796], ["N", 0.9874, 0.8207, 0.5779], ["N", 0.9992, 0.3362, 0.5807], ["Ga", 0.1664, 0.6684, 0.5406], ["Ga", 0.3331, 0.0001, 0.54], ["Ga", 0.1668, 0.1674, 0.5401], ["Ga", 0.3326, 0.5007, 0.5396], ["Ga", 0.5025, 0.836, 0.5411], ["Ga", 0.4996, 0.3326, 0.5396], ["Ga", 0.668, 0.6687, 0.5407], ["Ga", 0.8352, 0.0012, 0.5413], ["Ga", 0.6664, 0.1658, 0.5412], ["Ga", 0.8325, 0.5, 0.5393], ["Ga", 0.9986, 0.8314, 0.5384], ["Ga", 0.9995, 0.3332, 0.5399], ["N", 0.0, 0.5, 0.5265], ["N", 0.1667, 0.8333, 0.5265], ["N", 0.0, 0.0, 0.5265], ["N", 0.1667, 0.3333, 0.5265], ["N", 0.3333, 0.6667, 0.5265], ["N", 0.3333, 0.1667, 0.5265], ["N", 0.5, 0.5, 0.5265], ["N", 0.6667, 0.8333, 0.5265], ["N", 0.5, 0.0, 0.5265], ["N", 0.6667, 0.3333, 0.5265], ["N", 0.8333, 0.6667, 0.5265], ["N", 0.8333, 0.1667, 0.5265], ["Ga", 0.0, 0.5, 0.485], ["Ga", 0.1667, 0.8333, 0.485], ["Ga", 0.0, 0.0, 0.485], ["Ga", 0.1667, 0.3333, 0.485], ["Ga", 0.3333, 0.6667, 0.485], ["Ga", 0.3333, 0.1667, 0.485], ["Ga", 0.5, 0.5, 0.485], ["Ga", 0.6667, 0.8333, 0.485], ["Ga", 0.5, 0.0, 0.485], ["Ga", 0.6667, 0.3333, 0.485], ["Ga", 0.8333, 0.6667, 0.485], ["Ga", 0.8333, 0.1667, 0.485], ["N", 0.1667, 0.6667, 0.4714], ["N", 0.3333, 1.0, 0.4714], ["N", 0.1667, 0.1667, 0.4714], ["N", 0.3333, 0.5, 0.4714], ["N", 0.5, 0.8333, 0.4714], ["N", 0.5, 0.3333, 0.4714], ["N", 0.6667, 0.6667, 0.4714], ["N", 0.8333, 1.0, 0.4714], ["N", 0.6667, 0.1667, 0.4714], ["N", 0.8333, 0.5, 0.4714], ["N", 0.0, 0.8333, 0.4714], ["N", 1.0, 0.3333, 0.4714], ["Ga", 0.1667, 0.6667, 0.4299], ["Ga", 0.3333, 1.0, 0.4299], ["Ga", 0.1667, 0.1667, 0.4299], ["Ga", 0.3333, 0.5, 0.4299], ["Ga", 0.5, 0.8333, 0.4299], ["Ga", 0.5, 0.3333, 0.4299], ["Ga", 0.6667, 0.6667, 0.4299], ["Ga", 0.8333, 1.0, 0.4299], ["Ga", 0.6667, 0.1667, 0.4299], ["Ga", 0.8333, 0.5, 0.4299], ["Ga", 0.0, 0.8333, 0.4299], ["Ga", 1.0, 0.3333, 0.4299], ["N", 0.0, 0.5, 0.4163], ["N", 0.1667, 0.8333, 0.4163], ["N", 0.0, 0.0, 0.4163], ["N", 0.1667, 0.3333, 0.4163], ["N", 0.3333, 0.6667, 0.4163], ["N", 0.3333, 0.1667, 0.4163], ["N", 0.5, 0.5, 0.4163], ["N", 0.6667, 0.8333, 0.4163], ["N", 0.5, 0.0, 0.4163], ["N", 0.6667, 0.3333, 0.4163], ["N", 0.8333, 0.6667, 0.4163], ["N", 0.8333, 0.1667, 0.4163], ["Ga", 0.0, 0.5, 0.3748], ["Ga", 0.1667, 0.8333, 0.3748], ["Ga", 0.0, 0.0, 0.3748], ["Ga", 0.1667, 0.3333, 0.3748], ["Ga", 0.3333, 0.6667, 0.3748], ["Ga", 0.3333, 0.1667, 0.3748], ["Ga", 0.5, 0.5, 0.3748], ["Ga", 0.6667, 0.8333, 0.3748], ["Ga", 0.5, 0.0, 0.3748], ["Ga", 0.6667, 0.3333, 0.3748], ["Ga", 0.8333, 0.6667, 0.3748], ["Ga", 0.8333, 0.1667, 0.3748], ["N", 0.1667, 0.6667, 0.3612], ["N", 0.3333, 1.0, 0.3612], ["N", 0.1667, 0.1667, 0.3612], ["N", 0.3333, 0.5, 0.3612], ["N", 0.5, 0.8333, 0.3612], ["N", 0.5, 0.3333, 0.3612], ["N", 0.6667, 0.6667, 0.3612], ["N", 0.8333, 1.0, 0.3612], ["N", 0.6667, 0.1667, 0.3612], ["N", 0.8333, 0.5, 0.3612], ["N", 0.0, 0.8333, 0.3612], ["N", 1.0, 0.3333, 0.3612], ["H", 0.3333, 1.0, 0.3396], ["H", 0.1667, 0.1667, 0.3396], ["H", 0.3333, 0.5, 0.3396], ["H", 0.5, 0.8333, 0.3396], ["H", 0.6667, 0.6667, 0.3396], ["H", 0.6667, 0.1667, 0.3396], ["H", 0.8333, 0.5, 0.3396], ["H", 0.0, 0.8333, 0.3396], ["H", 1.0, 0.3333, 0.3396], ["Ga", 0.0011, 0.4911, 0.997], ["Ga", 0.175, 0.8328, 0.0041], ["Ga", 0.0073, 0.9979, 0.9999], ["Ga", 0.1614, 0.3272, 1.0], ["Ga", 0.334, 0.6678, 0.001], ["Ga", 0.3329, 0.1703, 0.0017], ["Ga", 0.5051, 0.5033, 0.0035], ["Ga", 0.6696, 0.8289, 0.0007], ["Ga", 0.5074, 0.0008, 0.0017], ["Ga", 0.6644, 0.3341, 0.0015], ["Ga", 0.8556, 0.6677, 0.9966], ["Ga", 0.8309, 0.1585, 0.0003], ["N", 0.1637, 0.6595, 0.0142], ["N", 0.3408, 0.0069, 0.0141], ["N", 0.1678, 0.1684, 0.0142], ["N", 0.3325, 0.4967, 0.0113], ["N", 0.5049, 0.829, 0.015], ["N", 0.4968, 0.3344, 0.0154], ["N", 0.679, 0.6654, 0.0109], ["N", 0.8375, 0.9932, 0.0134], ["N", 0.6702, 0.1699, 0.014], ["N", 0.8374, 0.4971, 0.0123], ["N", 0.0064, 0.8336, 0.0147], ["N", 0.9981, 0.3268, 0.0131], ["Ga", 0.1652, 0.6646, 0.0555], ["Ga", 0.3348, 0.0014, 0.0559], ["Ga", 0.1663, 0.1667, 0.0557], ["Ga", 0.3322, 0.4994, 0.0552], ["Ga", 0.5008, 0.8328, 0.0559], ["Ga", 0.4996, 0.3327, 0.0565], ["Ga", 0.6701, 0.6677, 0.055], ["Ga", 0.8343, 0.9994, 0.0552], ["Ga", 0.6675, 0.1673, 0.0555], ["Ga", 0.835, 0.5006, 0.0543], ["Ga", 0.9999, 0.8333, 0.0556], ["Ga", 0.9993, 0.333, 0.0549], ["N", 0.0, 0.5, 0.0687], ["N", 0.1667, 0.8333, 0.0687], ["N", 0.0, 0.0, 0.0687], ["N", 0.1667, 0.3333, 0.0687], ["N", 0.3333, 0.6667, 0.0687], ["N", 0.3333, 0.1667, 0.0687], ["N", 0.5, 0.5, 0.0687], ["N", 0.6667, 0.8333, 0.0687], ["N", 0.5, 0.0, 0.0687], ["N", 0.6667, 0.3333, 0.0687], ["N", 0.8333, 0.6667, 0.0687], ["N", 0.8333, 0.1667, 0.0687], ["Ga", 0.0, 0.5, 0.1102], ["Ga", 0.1667, 0.8333, 0.1102], ["Ga", 0.0, 0.0, 0.1102], ["Ga", 0.1667, 0.3333, 0.1102], ["Ga", 0.3333, 0.6667, 0.1102], ["Ga", 0.3333, 0.1667, 0.1102], ["Ga", 0.5, 0.5, 0.1102], ["Ga", 0.6667, 0.8333, 0.1102], ["Ga", 0.5, 0.0, 0.1102], ["Ga", 0.6667, 0.3333, 0.1102], ["Ga", 0.8333, 0.6667, 0.1102], ["Ga", 0.8333, 0.1667, 0.1102], ["N", 0.1667, 0.6667, 0.1238], ["N", 0.3333, 1.0, 0.1238], ["N", 0.1667, 0.1667, 0.1238], ["N", 0.3333, 0.5, 0.1238], ["N", 0.5, 0.8333, 0.1238], ["N", 0.5, 0.3333, 0.1238], ["N", 0.6667, 0.6667, 0.1238], ["N", 0.8333, 1.0, 0.1238], ["N", 0.6667, 0.1667, 0.1238], ["N", 0.8333, 0.5, 0.1238], ["N", 0.0, 0.8333, 0.1238], ["N", 1.0, 0.3333, 0.1238], ["Ga", 0.1667, 0.6667, 0.1653], ["Ga", 0.3333, 1.0, 0.1653], ["Ga", 0.1667, 0.1667, 0.1653], ["Ga", 0.3333, 0.5, 0.1653], ["Ga", 0.5, 0.8333, 0.1653], ["Ga", 0.5, 0.3333, 0.1653], ["Ga", 0.6667, 0.6667, 0.1653], ["Ga", 0.8333, 1.0, 0.1653], ["Ga", 0.6667, 0.1667, 0.1653], ["Ga", 0.8333, 0.5, 0.1653], ["Ga", 0.0, 0.8333, 0.1653], ["Ga", 1.0, 0.3333, 0.1653], ["N", 0.0, 0.5, 0.1789], ["N", 0.1667, 0.8333, 0.1789], ["N", 0.0, 0.0, 0.1789], ["N", 0.1667, 0.3333, 0.1789], ["N", 0.3333, 0.6667, 0.1789], ["N", 0.3333, 0.1667, 0.1789], ["N", 0.5, 0.5, 0.1789], ["N", 0.6667, 0.8333, 0.1789], ["N", 0.5, 0.0, 0.1789], ["N", 0.6667, 0.3333, 0.1789], ["N", 0.8333, 0.6667, 0.1789], ["N", 0.8333, 0.1667, 0.1789], ["Ga", 0.0, 0.5, 0.2204], ["Ga", 0.1667, 0.8333, 0.2204], ["Ga", 0.0, 0.0, 0.2204], ["Ga", 0.1667, 0.3333, 0.2204], ["Ga", 0.3333, 0.6667, 0.2204], ["Ga", 0.3333, 0.1667, 0.2204], ["Ga", 0.5, 0.5, 0.2204], ["Ga", 0.6667, 0.8333, 0.2204], ["Ga", 0.5, 0.0, 0.2204], ["Ga", 0.6667, 0.3333, 0.2204], ["Ga", 0.8333, 0.6667, 0.2204], ["Ga", 0.8333, 0.1667, 0.2204], ["N", 0.1667, 0.6667, 0.234], ["N", 0.3333, 1.0, 0.234], ["N", 0.1667, 0.1667, 0.234], ["N", 0.3333, 0.5, 0.234], ["N", 0.5, 0.8333, 0.234], ["N", 0.5, 0.3333, 0.234], ["N", 0.6667, 0.6667, 0.234], ["N", 0.8333, 1.0, 0.234], ["N", 0.6667, 0.1667, 0.234], ["N", 0.8333, 0.5, 0.234], ["N", 0.0, 0.8333, 0.234], ["N", 1.0, 0.3333, 0.234], ["H", 0.3333, 1.0, 0.2556], ["H", 0.1667, 0.1667, 0.2556], ["H", 0.3333, 0.5, 0.2556], ["H", 0.5, 0.8333, 0.2556], ["H", 0.6667, 0.6667, 0.2556], ["H", 0.6667, 0.1667, 0.2556], ["H", 0.8333, 0.5, 0.2556], ["H", 0.0, 0.8333, 0.2556], ["H", 1.0, 0.3333, 0.2556], ["O", 0.8538, 0.1323, 0.8132], ["Si", 0.7979, 0.6246, 0.8937], ["O", 0.2573, 0.6009, 0.8716], ["O", 0.332, 0.2468, 0.9592], ["Si", 0.1555, 0.1601, 0.943], ["Si", 0.9536, 0.5676, 0.9384], ["Si", 0.1462, 0.3892, 0.7034], ["N", 0.6377, 0.348, 0.7273], ["N", 0.6653, 0.4867, 0.875], ["Si", 0.6896, 0.4711, 0.7012], ["N", 0.9897, 0.4533, 0.9568], ["Si", 0.3552, 0.8395, 0.9509], ["O", 0.4845, 0.1331, 0.6889], ["O", 0.1124, 0.6103, 0.7765], ["N", 0.1086, 0.9378, 0.6245], ["N", 0.8205, 0.4703, 0.6823], ["Si", 0.1895, 0.7507, 0.7982], ["Si", 0.5998, 0.3093, 0.762], ["O", 0.1211, 0.8831, 0.9162], ["Si", 0.2108, 0.2591, 0.6556], ["Si", 0.7241, 0.7969, 0.8322], ["Si", 0.3263, 0.3318, 0.8504], ["O", 0.3211, 0.6892, 0.9632], ["O", 0.7017, 0.8401, 0.7009], ["O", 0.6801, 0.2392, 0.8967], ["Si", 0.9291, 0.1398, 0.7839], ["Si", 0.0173, 0.3681, 0.6471], ["Si", 0.9285, 0.7596, 0.7079], ["N", 0.549, 0.4305, 0.6809], ["N", 0.0736, 0.0056, 0.9621], ["N", 0.4788, 0.862, 0.8624], ["O", 0.7948, 0.0958, 0.9635], ["Si", 0.3638, 0.549, 0.7494], ["Si", 0.8831, 0.9515, 0.7499], ["Si", 0.192, 0.7943, 0.9028], ["N", 0.9513, 0.6978, 0.96], ["N", 0.7515, 0.8915, 0.6426], ["O", 0.4637, 0.2994, 0.7776], ["N", 0.3164, 0.8975, 0.7259], ["Si", 0.5896, 0.1804, 0.7159], ["O", 0.511, 0.3204, 0.9158], ["O", 0.3156, 0.8955, 0.7835], ["O", 0.5194, 0.648, 0.6706], ["N", 0.9309, 0.4014, 0.7341], ["Si", 0.4468, 0.5015, 0.6883], ["O", 0.3677, 0.7076, 0.6321], ["O", 0.729, 0.4384, 0.7822], ["Si", 0.596, 0.6818, 0.9315], ["Si", 0.468, 0.431, 0.7942], ["Si", 0.629, 0.8152, 0.669], ["O", 0.0164, 0.2309, 0.7118], ["Si", 0.3872, 0.9724, 0.7545], ["O", 0.922, 0.71, 0.8713], ["O", 0.6498, 0.8153, 0.9563], ["O", 0.4762, 0.472, 0.6306], ["Si", 0.9632, 0.8353, 0.7968], ["Si", 0.6543, 0.7056, 0.7213], ["N", 0.3495, 0.2124, 0.6466], ["Si", 0.5484, 0.5212, 0.86], ["O", 0.1066, 0.2744, 0.9582], ["Si", 0.4957, 0.3611, 0.9474], ["O", 0.0876, 0.6424, 0.9169], ["N", 0.0401, 0.3263, 0.7813], ["N", 0.8133, 0.7265, 0.8157], ["O", 0.9066, 0.7154, 0.7704], ["Si", 0.065, 0.8164, 0.853], ["O", 0.9185, 0.2563, 0.9161], ["N", 0.0524, 0.091, 0.661], ["N", 0.0414, 0.6918, 0.7095], ["O", 0.7114, 0.808, 0.7521], ["O", 0.8265, 0.9391, 0.8481], ["N", 0.8765, 0.194, 0.6407], ["Si", 0.5932, 0.7343, 0.7792], ["N", 0.1359, 0.149, 0.9091], ["N", 0.3875, 0.4543, 0.8768], ["O", 0.7269, 0.163, 0.7097], ["N", 0.6018, 0.5838, 0.7812], ["O", 0.613, 0.3523, 0.9655], ["N", 0.5116, 0.9691, 0.9629], ["O", 0.0696, 0.9598, 0.8609], ["N", 0.0597, 0.4451, 0.6818], ["O", 0.2652, 0.7041, 0.8213], ["Si", 0.1808, 0.3621, 0.8002], ["N", 0.759, 0.6371, 0.7159], ["N", 0.4713, 0.4194, 0.8296], ["Si", 0.0726, 0.9433, 0.658], ["O", 0.734, 0.7057, 0.9134], ["O", 0.8356, 0.6278, 0.6334], ["N", 0.9627, 0.9881, 0.783], ["N", 0.9584, 0.4677, 0.6322], ["N", 0.4091, 0.9809, 0.6379], ["O", 0.4458, 0.703, 0.7658], ["N", 0.4832, 0.5704, 0.7235], ["Si", 0.6566, 0.9778, 0.9485], ["Si", 0.2101, 0.8195, 0.6999], ["Si", 0.3917, 0.8307, 0.6528], ["N", 0.0849, 0.8095, 0.8151], ["O", 0.2968, 0.1841, 0.8619], ["Si", 0.3143, 0.7513, 0.8546], ["N", 0.2055, 0.4933, 0.7347], ["O", 0.8094, 0.1519, 0.8666], ["O", 0.1976, 0.4541, 0.9179], ["Si", 0.3765, 0.0779, 0.6612], ["N", 0.6532, 0.3494, 0.6349], ["O", 0.2624, 0.7573, 0.6754], ["Si", 0.89, 0.1063, 0.8454], ["N", 0.3276, 0.4422, 0.7815], ["O", 0.5257, 0.5279, 0.9507], ["N", 0.8109, 0.5084, 0.9166], ["O", 0.618, 0.6859, 0.8543], ["Si", 0.0787, 0.8636, 0.9495], ["O", 0.947, 0.8216, 0.6763], ["N", 0.1949, 0.7996, 0.8671], ["Si", 0.0684, 0.4686, 0.7574], ["Si", 0.8891, 0.0548, 0.6485], ["Si", 0.0512, 0.3648, 0.9357], ["Si", 0.7636, 0.6014, 0.7875], ["Si", 0.3252, 0.547, 0.8954], ["O", 0.6394, 0.8292, 0.8068], ["O", 0.2156, 0.9638, 0.6785], ["O", 0.2261, 0.8685, 0.9638], ["Si", 0.968, 0.5079, 0.7007], ["N", 0.4759, 0.6902, 0.9104], ["N", 0.3562, 0.8532, 0.9154], ["N", 0.8528, 0.0923, 0.7513], ["O", 0.9567, 0.8988, 0.7276], ["N", 0.2739, 0.3699, 0.6868], ["Si", 0.8758, 0.2207, 0.7259], ["N", 0.174, 0.2901, 0.8316], ["Si", 0.4999, 0.8582, 0.8968], ["N", 0.5365, 0.1278, 0.7527], ["N", 0.6597, 0.9917, 0.9125], ["N", 0.16, 0.3532, 0.6352], ["Si", 0.7703, 0.1602, 0.8991], ["Si", 0.5205, 0.3716, 0.6462], ["Si", 0.6641, 0.3736, 0.9009], ["O", 0.5344, 0.8874, 0.6714], ["Si", 0.1384, 0.1119, 0.8757], ["Si", 0.8203, 0.482, 0.6446], ["N", 0.0669, 0.1956, 0.8523]]}, "structure_after_r2scan": {"lattice_angstrom": [[9.567, 5.524, 0.0], [-9.567, 5.524, 0.0], [0.0, 0.0, 47.141]], "sites_fractional": [["Ga", 0.9948, 0.5035, 0.5933], ["Ga", 0.1556, 0.8425, 0.5962], ["Ga", 0.0121, 0.9905, 0.595], ["Ga", 0.1652, 0.3404, 0.5951], ["Ga", 0.3356, 0.6751, 0.5942], ["Ga", 0.3292, 0.1686, 0.5943], ["Ga", 0.4955, 0.5033, 0.5926], ["Ga", 0.677, 0.8445, 0.5986], ["Ga", 0.4889, 0.0034, 0.5983], ["Ga", 0.6624, 0.3344, 0.5948], ["Ga", 0.8297, 0.6619, 0.5948], ["Ga", 0.8376, 0.1757, 0.5979], ["N", 0.1657, 0.6761, 0.583], ["N", 0.3289, 0.0036, 0.5812], ["N", 0.1662, 0.1716, 0.5822], ["N", 0.3302, 0.5065, 0.5807], ["N", 0.5092, 0.846, 0.5833], ["N", 0.4952, 0.3326, 0.5806], ["N", 0.6657, 0.6735, 0.5831], ["N", 0.8443, 0.0074, 0.5845], ["N", 0.664, 0.1648, 0.5842], ["N", 0.8263, 0.4969, 0.5795], ["N", 0.9875, 0.822, 0.5779], ["N", 0.9986, 0.3366, 0.5807], ["Ga", 0.1662, 0.6686, 0.5407], ["Ga", 0.333, 0.0002, 0.5401], ["Ga", 0.1668, 0.1675, 0.5402], ["Ga", 0.3323, 0.5007, 0.5397], ["Ga", 0.5028, 0.8363, 0.5411], ["Ga", 0.4995, 0.3325, 0.5396], ["Ga", 0.6681, 0.669, 0.5408], ["Ga", 0.8352, 0.0011, 0.5415], ["Ga", 0.6663, 0.1659, 0.5414], ["Ga", 0.8324, 0.5, 0.5393], ["Ga", 0.9985, 0.8314, 0.5385], ["Ga", 0.9994, 0.3332, 0.54], ["N", 0.0, 0.5, 0.5265], ["N", 0.1667, 0.8333, 0.5265], ["N", 0.0, 0.0, 0.5265], ["N", 0.1667, 0.3333, 0.5265], ["N", 0.3333, 0.6667, 0.5265], ["N", 0.3333, 0.1667, 0.5265], ["N", 0.5, 0.5, 0.5265], ["N", 0.6667, 0.8333, 0.5265], ["N", 0.5, 0.0, 0.5265], ["N", 0.6667, 0.3333, 0.5265], ["N", 0.8333, 0.6667, 0.5265], ["N", 0.8333, 0.1667, 0.5265], ["Ga", 0.0, 0.5, 0.485], ["Ga", 0.1667, 0.8333, 0.485], ["Ga", 0.0, 0.0, 0.485], ["Ga", 0.1667, 0.3333, 0.485], ["Ga", 0.3333, 0.6667, 0.485], ["Ga", 0.3333, 0.1667, 0.485], ["Ga", 0.5, 0.5, 0.485], ["Ga", 0.6667, 0.8333, 0.485], ["Ga", 0.5, 0.0, 0.485], ["Ga", 0.6667, 0.3333, 0.485], ["Ga", 0.8333, 0.6667, 0.485], ["Ga", 0.8333, 0.1667, 0.485], ["N", 0.1667, 0.6667, 0.4714], ["N", 0.3333, 1.0, 0.4714], ["N", 0.1667, 0.1667, 0.4714], ["N", 0.3333, 0.5, 0.4714], ["N", 0.5, 0.8333, 0.4714], ["N", 0.5, 0.3333, 0.4714], ["N", 0.6667, 0.6667, 0.4714], ["N", 0.8333, 1.0, 0.4714], ["N", 0.6667, 0.1667, 0.4714], ["N", 0.8333, 0.5, 0.4714], ["N", 0.0, 0.8333, 0.4714], ["N", 1.0, 0.3333, 0.4714], ["Ga", 0.1667, 0.6667, 0.4299], ["Ga", 0.3333, 1.0, 0.4299], ["Ga", 0.1667, 0.1667, 0.4299], ["Ga", 0.3333, 0.5, 0.4299], ["Ga", 0.5, 0.8333, 0.4299], ["Ga", 0.5, 0.3333, 0.4299], ["Ga", 0.6667, 0.6667, 0.4299], ["Ga", 0.8333, 1.0, 0.4299], ["Ga", 0.6667, 0.1667, 0.4299], ["Ga", 0.8333, 0.5, 0.4299], ["Ga", 0.0, 0.8333, 0.4299], ["Ga", 1.0, 0.3333, 0.4299], ["N", 0.0, 0.5, 0.4163], ["N", 0.1667, 0.8333, 0.4163], ["N", 0.0, 0.0, 0.4163], ["N", 0.1667, 0.3333, 0.4163], ["N", 0.3333, 0.6667, 0.4163], ["N", 0.3333, 0.1667, 0.4163], ["N", 0.5, 0.5, 0.4163], ["N", 0.6667, 0.8333, 0.4163], ["N", 0.5, 0.0, 0.4163], ["N", 0.6667, 0.3333, 0.4163], ["N", 0.8333, 0.6667, 0.4163], ["N", 0.8333, 0.1667, 0.4163], ["Ga", 0.0, 0.5, 0.3748], ["Ga", 0.1667, 0.8333, 0.3748], ["Ga", 0.0, 0.0, 0.3748], ["Ga", 0.1667, 0.3333, 0.3748], ["Ga", 0.3333, 0.6667, 0.3748], ["Ga", 0.3333, 0.1667, 0.3748], ["Ga", 0.5, 0.5, 0.3748], ["Ga", 0.6667, 0.8333, 0.3748], ["Ga", 0.5, 0.0, 0.3748], ["Ga", 0.6667, 0.3333, 0.3748], ["Ga", 0.8333, 0.6667, 0.3748], ["Ga", 0.8333, 0.1667, 0.3748], ["N", 0.1667, 0.6667, 0.3612], ["N", 0.3333, 1.0, 0.3612], ["N", 0.1667, 0.1667, 0.3612], ["N", 0.3333, 0.5, 0.3612], ["N", 0.5, 0.8333, 0.3612], ["N", 0.5, 0.3333, 0.3612], ["N", 0.6667, 0.6667, 0.3612], ["N", 0.8333, 1.0, 0.3612], ["N", 0.6667, 0.1667, 0.3612], ["N", 0.8333, 0.5, 0.3612], ["N", 0.0, 0.8333, 0.3612], ["N", 1.0, 0.3333, 0.3612], ["H", 0.3333, 1.0, 0.3396], ["H", 0.1667, 0.1667, 0.3396], ["H", 0.3333, 0.5, 0.3396], ["H", 0.5, 0.8333, 0.3396], ["H", 0.6667, 0.6667, 0.3396], ["H", 0.6667, 0.1667, 0.3396], ["H", 0.8333, 0.5, 0.3396], ["H", 0.0, 0.8333, 0.3396], ["H", 1.0, 0.3333, 0.3396], ["Ga", 0.9996, 0.4897, 0.9965], ["Ga", 0.1739, 0.8317, 0.0039], ["Ga", 0.0059, 0.9963, 0.9998], ["Ga", 0.1605, 0.3261, 0.9996], ["Ga", 0.333, 0.6672, 0.0009], ["Ga", 0.3322, 0.1694, 0.0015], ["Ga", 0.5038, 0.5025, 0.0021], ["Ga", 0.6685, 0.8278, 0.0004], ["Ga", 0.5064, 0.9997, 0.0013], ["Ga", 0.6629, 0.3326, 0.001], ["Ga", 0.8542, 0.6667, 0.9962], ["Ga", 0.8296, 0.1569, 0.0001], ["N", 0.1622, 0.6585, 0.0141], ["N", 0.3402, 0.0058, 0.014], ["N", 0.1669, 0.1673, 0.0141], ["N", 0.3314, 0.496, 0.0113], ["N", 0.5045, 0.8284, 0.015], ["N", 0.4962, 0.3342, 0.0151], ["N", 0.6778, 0.6645, 0.0107], ["N", 0.8365, 0.9921, 0.0135], ["N", 0.6692, 0.1688, 0.0138], ["N", 0.836, 0.4958, 0.012], ["N", 0.0058, 0.8323, 0.0146], ["N", 0.9969, 0.3255, 0.0129], ["Ga", 0.1649, 0.6643, 0.0554], ["Ga", 0.3348, 0.0014, 0.0558], ["Ga", 0.1662, 0.1668, 0.0555], ["Ga", 0.3323, 0.4993, 0.0549], ["Ga", 0.5008, 0.8327, 0.0558], ["Ga", 0.4995, 0.333, 0.0562], ["Ga", 0.6697, 0.6673, 0.0546], ["Ga", 0.834, 0.999, 0.0551], ["Ga", 0.6673, 0.1673, 0.0553], ["Ga", 0.8347, 0.5003, 0.0541], ["Ga", 0.9997, 0.833, 0.0555], ["Ga", 0.9992, 0.3329, 0.0547], ["N", 0.0, 0.5, 0.0687], ["N", 0.1667, 0.8333, 0.0687], ["N", 0.0, 0.0, 0.0687], ["N", 0.1667, 0.3333, 0.0687], ["N", 0.3333, 0.6667, 0.0687], ["N", 0.3333, 0.1667, 0.0687], ["N", 0.5, 0.5, 0.0687], ["N", 0.6667, 0.8333, 0.0687], ["N", 0.5, 0.0, 0.0687], ["N", 0.6667, 0.3333, 0.0687], ["N", 0.8333, 0.6667, 0.0687], ["N", 0.8333, 0.1667, 0.0687], ["Ga", 0.0, 0.5, 0.1102], ["Ga", 0.1667, 0.8333, 0.1102], ["Ga", 0.0, 0.0, 0.1102], ["Ga", 0.1667, 0.3333, 0.1102], ["Ga", 0.3333, 0.6667, 0.1102], ["Ga", 0.3333, 0.1667, 0.1102], ["Ga", 0.5, 0.5, 0.1102], ["Ga", 0.6667, 0.8333, 0.1102], ["Ga", 0.5, 0.0, 0.1102], ["Ga", 0.6667, 0.3333, 0.1102], ["Ga", 0.8333, 0.6667, 0.1102], ["Ga", 0.8333, 0.1667, 0.1102], ["N", 0.1667, 0.6667, 0.1238], ["N", 0.3333, 1.0, 0.1238], ["N", 0.1667, 0.1667, 0.1238], ["N", 0.3333, 0.5, 0.1238], ["N", 0.5, 0.8333, 0.1238], ["N", 0.5, 0.3333, 0.1238], ["N", 0.6667, 0.6667, 0.1238], ["N", 0.8333, 1.0, 0.1238], ["N", 0.6667, 0.1667, 0.1238], ["N", 0.8333, 0.5, 0.1238], ["N", 0.0, 0.8333, 0.1238], ["N", 1.0, 0.3333, 0.1238], ["Ga", 0.1667, 0.6667, 0.1653], ["Ga", 0.3333, 1.0, 0.1653], ["Ga", 0.1667, 0.1667, 0.1653], ["Ga", 0.3333, 0.5, 0.1653], ["Ga", 0.5, 0.8333, 0.1653], ["Ga", 0.5, 0.3333, 0.1653], ["Ga", 0.6667, 0.6667, 0.1653], ["Ga", 0.8333, 1.0, 0.1653], ["Ga", 0.6667, 0.1667, 0.1653], ["Ga", 0.8333, 0.5, 0.1653], ["Ga", 0.0, 0.8333, 0.1653], ["Ga", 1.0, 0.3333, 0.1653], ["N", 0.0, 0.5, 0.1789], ["N", 0.1667, 0.8333, 0.1789], ["N", 0.0, 0.0, 0.1789], ["N", 0.1667, 0.3333, 0.1789], ["N", 0.3333, 0.6667, 0.1789], ["N", 0.3333, 0.1667, 0.1789], ["N", 0.5, 0.5, 0.1789], ["N", 0.6667, 0.8333, 0.1789], ["N", 0.5, 0.0, 0.1789], ["N", 0.6667, 0.3333, 0.1789], ["N", 0.8333, 0.6667, 0.1789], ["N", 0.8333, 0.1667, 0.1789], ["Ga", 0.0, 0.5, 0.2204], ["Ga", 0.1667, 0.8333, 0.2204], ["Ga", 0.0, 0.0, 0.2204], ["Ga", 0.1667, 0.3333, 0.2204], ["Ga", 0.3333, 0.6667, 0.2204], ["Ga", 0.3333, 0.1667, 0.2204], ["Ga", 0.5, 0.5, 0.2204], ["Ga", 0.6667, 0.8333, 0.2204], ["Ga", 0.5, 0.0, 0.2204], ["Ga", 0.6667, 0.3333, 0.2204], ["Ga", 0.8333, 0.6667, 0.2204], ["Ga", 0.8333, 0.1667, 0.2204], ["N", 0.1667, 0.6667, 0.234], ["N", 0.3333, 1.0, 0.234], ["N", 0.1667, 0.1667, 0.234], ["N", 0.3333, 0.5, 0.234], ["N", 0.5, 0.8333, 0.234], ["N", 0.5, 0.3333, 0.234], ["N", 0.6667, 0.6667, 0.234], ["N", 0.8333, 1.0, 0.234], ["N", 0.6667, 0.1667, 0.234], ["N", 0.8333, 0.5, 0.234], ["N", 0.0, 0.8333, 0.234], ["N", 1.0, 0.3333, 0.234], ["H", 0.3333, 1.0, 0.2556], ["H", 0.1667, 0.1667, 0.2556], ["H", 0.3333, 0.5, 0.2556], ["H", 0.5, 0.8333, 0.2556], ["H", 0.6667, 0.6667, 0.2556], ["H", 0.6667, 0.1667, 0.2556], ["H", 0.8333, 0.5, 0.2556], ["H", 0.0, 0.8333, 0.2556], ["H", 1.0, 0.3333, 0.2556], ["O", 0.8593, 0.133, 0.813], ["Si", 0.7905, 0.6191, 0.893], ["O", 0.2536, 0.6017, 0.8713], ["O", 0.3272, 0.2431, 0.9589], ["Si", 0.1508, 0.1569, 0.9427], ["Si", 0.9475, 0.5638, 0.9377], ["Si", 0.1437, 0.3921, 0.7041], ["N", 0.6358, 0.3483, 0.727], ["N", 0.657, 0.4811, 0.8748], ["Si", 0.6882, 0.4733, 0.7016], ["N", 0.9854, 0.4504, 0.9563], ["Si", 0.3519, 0.8379, 0.9507], ["O", 0.4872, 0.1373, 0.6885], ["O", 0.1116, 0.6171, 0.7758], ["N", 0.1058, 0.9367, 0.6247], ["N", 0.82, 0.4738, 0.6825], ["Si", 0.1853, 0.7535, 0.7981], ["Si", 0.5962, 0.3106, 0.7619], ["O", 0.1187, 0.8803, 0.9162], ["Si", 0.2094, 0.2605, 0.6565], ["Si", 0.7164, 0.7938, 0.8325], ["Si", 0.3147, 0.3206, 0.8483], ["O", 0.3174, 0.6882, 0.9633], ["O", 0.6966, 0.8386, 0.7009], ["O", 0.6726, 0.2332, 0.8965], ["Si", 0.9463, 0.1538, 0.7844], ["Si", 0.0161, 0.3693, 0.6477], ["Si", 0.9267, 0.7622, 0.7087], ["N", 0.5482, 0.4349, 0.681], ["N", 0.069, 0.0025, 0.9619], ["N", 0.4771, 0.8605, 0.8625], ["O", 0.7912, 0.0909, 0.9636], ["Si", 0.3584, 0.5451, 0.7505], ["Si", 0.8818, 0.9546, 0.751], ["Si", 0.1877, 0.7905, 0.9026], ["N", 0.947, 0.695, 0.9595], ["N", 0.7464, 0.8918, 0.6427], ["O", 0.4579, 0.2988, 0.7761], ["N", 0.3252, 0.9028, 0.7246], ["Si", 0.5894, 0.1808, 0.7162], ["O", 0.5042, 0.3146, 0.9153], ["O", 0.3044, 0.8993, 0.7824], ["O", 0.5116, 0.6469, 0.6702], ["N", 0.931, 0.4037, 0.7339], ["Si", 0.4443, 0.5037, 0.6892], ["O", 0.3661, 0.7113, 0.6317], ["O", 0.7243, 0.4386, 0.7819], ["Si", 0.591, 0.6766, 0.931], ["Si", 0.4558, 0.4273, 0.793], ["Si", 0.6237, 0.8134, 0.6694], ["O", 0.012, 0.2323, 0.7106], ["Si", 0.3861, 0.9742, 0.7543], ["O", 0.916, 0.7036, 0.871], ["O", 0.6452, 0.8104, 0.9557], ["O", 0.4752, 0.4721, 0.6303], ["Si", 0.9584, 0.8352, 0.797], ["Si", 0.6516, 0.7071, 0.7222], ["N", 0.3484, 0.2141, 0.6469], ["Si", 0.5378, 0.5122, 0.8588], ["O", 0.1037, 0.2728, 0.9579], ["Si", 0.4913, 0.3544, 0.947], ["O", 0.0804, 0.6383, 0.9161], ["N", 0.0423, 0.3353, 0.7815], ["N", 0.8071, 0.7262, 0.8156], ["O", 0.9007, 0.7148, 0.7705], ["Si", 0.06, 0.813, 0.853], ["O", 0.9116, 0.2525, 0.9161], ["N", 0.0514, 0.0913, 0.6609], ["N", 0.0406, 0.6948, 0.7097], ["O", 0.7082, 0.8105, 0.7526], ["O", 0.8169, 0.9355, 0.8488], ["N", 0.8778, 0.1938, 0.6398], ["Si", 0.5865, 0.7325, 0.7796], ["N", 0.129, 0.1457, 0.909], ["N", 0.3763, 0.4466, 0.875], ["O", 0.7267, 0.1633, 0.71], ["N", 0.596, 0.5827, 0.781], ["O", 0.6059, 0.3391, 0.9648], ["N", 0.5089, 0.967, 0.9625], ["O", 0.0612, 0.9538, 0.8615], ["N", 0.0586, 0.448, 0.6818], ["O", 0.2719, 0.7203, 0.8208], ["Si", 0.1816, 0.4092, 0.8064], ["N", 0.7568, 0.6394, 0.716], ["N", 0.4642, 0.4112, 0.8285], ["Si", 0.0718, 0.9441, 0.6584], ["O", 0.7293, 0.7014, 0.9131], ["O", 0.8385, 0.6309, 0.6329], ["N", 0.9647, 0.9885, 0.7832], ["N", 0.9562, 0.4673, 0.6321], ["N", 0.4071, 0.9829, 0.6378], ["O", 0.4431, 0.7055, 0.7651], ["N", 0.4807, 0.5721, 0.7238], ["Si", 0.6537, 0.974, 0.9482], ["Si", 0.2097, 0.8197, 0.7004], ["Si", 0.3887, 0.8323, 0.6529], ["N", 0.0788, 0.8077, 0.8153], ["O", 0.2925, 0.1788, 0.8625], ["Si", 0.3124, 0.7526, 0.8544], ["N", 0.2036, 0.4982, 0.7344], ["O", 0.8064, 0.1512, 0.8664], ["O", 0.1903, 0.4495, 0.9169], ["Si", 0.3762, 0.0803, 0.6616], ["N", 0.6531, 0.3543, 0.6349], ["O", 0.2576, 0.7584, 0.6748], ["Si", 0.8869, 0.1037, 0.8452], ["N", 0.3185, 0.4391, 0.7807], ["O", 0.5247, 0.5229, 0.9507], ["N", 0.8045, 0.5031, 0.9159], ["O", 0.6101, 0.6781, 0.854], ["Si", 0.0748, 0.861, 0.9492], ["O", 0.9469, 0.823, 0.6767], ["N", 0.1914, 0.7986, 0.867], ["Si", 0.0667, 0.4695, 0.7583], ["Si", 0.8863, 0.0539, 0.6492], ["Si", 0.0464, 0.3611, 0.9351], ["Si", 0.757, 0.6012, 0.7877], ["Si", 0.3189, 0.5407, 0.8941], ["O", 0.6326, 0.827, 0.8072], ["O", 0.2155, 0.9667, 0.6786], ["O", 0.2226, 0.8667, 0.9638], ["Si", 0.9667, 0.5088, 0.7015], ["N", 0.4701, 0.6827, 0.9099], ["N", 0.3516, 0.8483, 0.9153], ["N", 0.859, 0.0985, 0.7522], ["O", 0.952, 0.9015, 0.7276], ["N", 0.2713, 0.3714, 0.6871], ["Si", 0.8756, 0.2228, 0.7269], ["N", 0.1635, 0.2671, 0.8287], ["Si", 0.4955, 0.8527, 0.8967], ["N", 0.5364, 0.1295, 0.7526], ["N", 0.6562, 0.9872, 0.9122], ["N", 0.1586, 0.3532, 0.6354], ["Si", 0.7646, 0.1558, 0.8987], ["Si", 0.5198, 0.3743, 0.6468], ["Si", 0.6571, 0.3682, 0.9003], ["O", 0.531, 0.888, 0.6714], ["Si", 0.1335, 0.1081, 0.8756], ["Si", 0.8209, 0.4853, 0.6451], ["N", 0.0637, 0.1902, 0.852]]}, "definitions": "The barrier for holes is the channel's valence edge less the insulator's, and that for electrons is the insulator's conduction edge less the channel's. By our own rule, the glass's valence edge passes over one filled level for every 20 anions, which in oxides usually puts it 0.2 to 0.7 eV under the highest, and with nitrogen can put it further. Its conduction edge passes over up to as many empty levels that are spread over fewer than ten atoms.", "run_times": ["r²SCAN and HSE06 on the channel's crystal (4 atoms): 11 s on 16 vCPUs (Intel Xeon).", "melt, quench and vibrations of the glass with PET-MAD, 6 runs (125 atoms): 1,807 to 3,124 s each on 4 vCPUs (AMD EPYC).", "r²SCAN relaxation of the glass in the DFT code, 5 runs (125 atoms): 89 to 434 s each on 16 vCPUs (AMD EPYC).", "levels of the glass in the DFT code, once with HSE06 and twice with dielectric-dependent PBE0, 5 runs (125 atoms): 281 to 481 s each on 16 vCPUs (AMD EPYC, Intel Xeon).", "r²SCAN relaxation of the glass in the DFT code, with no result: 279 s on 16 vCPUs (AMD EPYC).", "melt and quench of the insulator on the channel with PET-MAD, 10 runs (308 atoms): 1,263 to 2,426 s each on 16 vCPUs (AMD EPYC).", "r²SCAN relaxation of the stack in the DFT code, 10 runs (398 atoms): 391 to 1,779 s each on 16 vCPUs (AMD EPYC, Intel Xeon)."]}